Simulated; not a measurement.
{"property": "formation energy and charge levels of a defect in a 2D semiconductor or insulator", "host": "monolayer SnS₂ (1T)", "formula": "SnS2", "defect": "Cd on a site of Sn beside O on a site of S", "symbol": "Cd_Sn–O_S", "series": ["Atoms on a site of Sn, beside O on a site of S, in monolayer SnS₂, with what is put in changing", "Monolayers with Cd on the site of a cation beside O on the site of an anion, with the host changing"], "method": "Plane-wave PAW DFT in our DFT code, on a free-standing monolayer that repeats only in its plane, with no symmetry and no vibrations. r²SCAN+rVV10 made 92 rough relaxations in a cell of 36 sites at one k-point, from different sites, remade bonds, random moves and net spins, and from the lowest neutral shapes among 120 relaxations in a learned potential. The search had no starts from the learned potential PET-MAD. In 3,051 other cases its starts gave a neutral form over 0.1 eV (4% of a typical gap) below the other first starts' in 1.0%, and such a form of another defect in 2.4%. That test covered only neutral states. r²SCAN+rVV10 relaxed the lowest few at each charge in the main cell of 108 sites at Γ, and HSE06, which has no dispersion here, relaxed the lowest few of those, and each charge's shape at the next. r²SCAN+rVV10 also tried HSE06's lowest. rev-vdW-DF2 relaxed only r²SCAN+rVV10's lowest, or failing that HSE06's. Each of these three functionals has its own lattice, which is held. Forces were brought under 0.025 eV/Å. The charges from −2 to +2 were tried. The screened hybrid is a single point on HSE06's structure. It is r²SCAN with a share of exact exchange that follows the sheet's calculated screening, from 13% at short range to 100% at long range. Spin–orbit coupling is only in the values that name it, which are single points with any moment along the normal. Each listed charge's lowest state in the main cell was tested by our DFT code's search for lower electronic states. A charged cell is corrected to a lone defect by our own form of the dielectric-slab correction (after Komsa and others, Phys. Rev. X 4, 031044), with r²SCAN+rVV10's static polarisabilities and the far atoms' potentials.", "lab_check_and_known_error": "This kind missed its lab check for levels, sites and ionisation energies, and passed it for the type of doping. The levels were measured by tunnelling in Mo and W dichalcogenides on substrates, while these sheets are free, and are themselves uncertain by 0.1 to 0.35 eV. With spin–orbit shifts added, HSE06's one-electron levels missed 21 measured depths by 0.30 eV on average (14% of the gap, against a mark of 10%), mostly by being shallower, and ordered 87% of clearly different pairs rightly. Its charge transition levels missed 12 by 0.29 eV (15%), the screened hybrid's by 0.27 (14%), and both ordered only 55% rightly. HSE06 had the measured type of doping in 24 of 26 cases, and the site, shape or spin in 10 of 14, some of them measured on thicker crystals, and two hosts' ionisation energies missed by 3% on average. Before doubtful measurements were set aside those were 25 of 29, 10 of 15 and, for three hosts, 6%. No formation energy was checked against a measurement. In r²SCAN+rVV10, and mostly in Mo and W dichalcogenides, a cell about twice as large moved formation energies and levels by 0.02 eV on average (under 1% of the mean energy or gap), though a shallow carrier's can move by 0.2. In that functional VASP repeated 49 formation energies to 0.02 eV on average (0.7% of their mean size), and 99 levels to under 0.01 eV (0.3% of the gap). In 59 cases from across this kind, a search with three times the starts found an HSE06 state that was over 0.1 eV lower (4% of a typical gap) at 10 of 195 charges, by up to 0.85 eV, though at none in a Mo or W dichalcogenide.", "definitions": "A defect counts as named while its guests stay near their sites and no other atom leaves its own by most of a bond. Other defects of the same atoms, such as swaps, weren't searched in full. Charge transition levels are thermodynamic, between the lowest shapes and spins found at each charge, and include the weakly screened energy of charging a sheet in vacuum. Of the band gaps, only the screened hybrid's and G₀W₀'s have that energy too, so a level just beyond another method's edge (a negative depth) can be inside a free sheet's gap. The screened hybrid's depths can be a few tenths of an eV too large, as its gap is mostly wider than G₀W₀'s and lacks spin–orbit coupling. A substrate or a dielectric would narrow the gap, and make donors and acceptors shallower. A carrier spreads over the cell if its mean weight on the outer half of the atoms is over 60% of that on all. A charge that is only such a carrier isn't counted, and a method that doesn't hold a charge has no value for its levels. A defect that is positive at mid-gap acts as a donor, and one that is negative as an acceptor, while a neutral one may still be a deep trap. There two charges are given where a level lies within 0.1 eV, and a neutral defect's spread carrier counts as given up. The screening length is 2π times the in-plane polarisability. One-electron levels are Kohn–Sham eigenvalues above that method's valence band, aligned by the far atoms with no charge correction. They're among the ten bands on either side of the last filled one, less those that spread over the cell. Without spin or spin–orbit coupling each holds two electrons. HSE06's solid reservoirs have r²SCAN+rVV10's cells, which are scaled to its own minimum unless they hold layers, chains or molecules. In a limit that is rich in one of the host's elements, the monolayer sets the other's, and no further compound is considered. A method in which the monolayer is unstable against its elements has no such limits. Heights count from the bent sheet, and nearest atoms are in Å from the defect's middle, with z along the normal. Moments are Hirshfeld's. A small v is a vacancy.", "notes": ["Cd_Sn–O_S(0) ended with another shape in rev-vdW-DF2 than it started with."], "host_values": {"lattice_constants_Å": {"HSE06": [3.66], "r²SCAN+rVV10": [3.655], "rev-vdW-DF2": [3.683]}, "bonds_in_HSE06_Å": {"Sn–S": [2.56]}, "band_gap_eV": {"HSE06": 2.52, "screened hybrid": 3.58, "r²SCAN+rVV10": 1.95, "rev-vdW-DF2": 1.48, "r²SCAN+rVV10 with spin–orbit coupling": 1.96, "G₀W₀ from r²SCAN, on HSE06's structure": 3.38}, "valence_band_from_the_vacuum_eV": {"HSE06": -7.44, "screened hybrid": -8.03, "r²SCAN+rVV10": -7.11, "rev-vdW-DF2": -6.95, "r²SCAN+rVV10 with spin–orbit coupling": -7.11}, "static_screening_length_in_r²SCAN+rVV10_Å": 46.2, "carriers_trapped_by_the_perfect_sheet": {"about": "In the same cells and methods, the sheet with no defect was searched for a pair of holes or of electrons that traps itself, from joined atoms and broken bonds, and in HSE06 for a single carrier, from a few distortions. A positive depth means that they are lower trapped than in the band, and a negative one that the state is metastable. No barrier to trapping was calculated, and none of this was checked against a measurement.", "states": [{"carriers": "two holes", "structure_in_HSE06": "Of the host's atoms, these have drawn together: S–S from 3.66 to 2.11 Å. Of the host's atoms, these have drawn apart: S–Sn from 2.56 to 3.73 Å and S–Sn from 2.56 to 3.74 Å. The sheet bends by 0.2 Å across the cell.", "transition": "(+2/0)", "above_the_valence_band_eV": {"HSE06": 0.08, "screened hybrid": 0.51, "r²SCAN+rVV10": -0.37}}]}, "formation_energy_eV_per_formula_unit": {"HSE06": -1.36, "r²SCAN+rVV10": -1.38, "rev-vdW-DF2": -1.11}}, "formation_energy_when_neutral_eV": {"from hcp Cd, O₂ gas, α-Sn and α-S": {"HSE06": 0.52, "r²SCAN+rVV10": 0.5, "rev-vdW-DF2": 0.26}, "on the two limits": "They are lower bounds, since a guest's own compounds with the host's elements may form first, which can raise them by several eV.", "Sn-rich, with Cd from hcp Cd and O from O₂ gas": {"HSE06": -0.16, "r²SCAN+rVV10": -0.19, "rev-vdW-DF2": -0.29}, "S-rich, with Cd from hcp Cd and O from O₂ gas": {"HSE06": -0.84, "r²SCAN+rVV10": -0.88, "rev-vdW-DF2": -0.85}}, "energy_to_part_it_into_its_two_neutral_defects_eV": {"HSE06": -0.01, "r²SCAN+rVV10": 0.02, "rev-vdW-DF2": 0.03}, "charge_with_the_Fermi_level_at_mid_gap": {"HSE06": "0", "screened hybrid": "0", "r²SCAN+rVV10": "0", "rev-vdW-DF2": "0"}, "charges_stable_within_the_gap": {"HSE06": [1, 0, -2], "screened hybrid": [1, 0, -1, -2]}, "charge_transition_levels": [{"transition": "(+2/+1)", "caution": "Some of these results are doubtful; see the notes after them.", "from_the_vacuum_eV": {"HSE06": -8.01, "screened hybrid": -8.24, "r²SCAN+rVV10": -8.29, "rev-vdW-DF2": -8.0, "r²SCAN+rVV10 with spin–orbit coupling": -8.28}, "above_the_valence_band_eV": {"HSE06": -0.57, "screened hybrid": -0.22, "r²SCAN+rVV10": -1.18, "rev-vdW-DF2": -1.06, "r²SCAN+rVV10 with spin–orbit coupling": -1.17}, "below_the_conduction_band_eV": {"HSE06": 3.09, "screened hybrid": 3.8, "r²SCAN+rVV10": 3.13, "rev-vdW-DF2": 2.54, "r²SCAN+rVV10 with spin–orbit coupling": 3.13}, "notes_on_the_results": {"caution": ["In HSE06 and the screened hybrid the perfect sheet's own level for trapped holes is deeper than this one or within 0.2 eV of it, so in this step the defect holds them little better, if at all. At the charge +2 the same atoms were 0.6 eV lower as another defect, in HSE06, which isn't counted."]}}, {"transition": "(+1/0)", "from_the_vacuum_eV": {"HSE06": -6.6, "screened hybrid": -6.69, "r²SCAN+rVV10": -6.65, "rev-vdW-DF2": -6.64, "r²SCAN+rVV10 with spin–orbit coupling": -6.64}, "above_the_valence_band_eV": {"HSE06": 0.84, "screened hybrid": 1.33, "r²SCAN+rVV10": 0.47, "rev-vdW-DF2": 0.31, "r²SCAN+rVV10 with spin–orbit coupling": 0.47}, "below_the_conduction_band_eV": {"HSE06": 1.68, "screened hybrid": 2.25, "r²SCAN+rVV10": 1.49, "rev-vdW-DF2": 1.18, "r²SCAN+rVV10 with spin–orbit coupling": 1.49}}, {"transition": "(0/-1)", "from_the_vacuum_eV": {"HSE06": -5.61, "screened hybrid": -5.86, "r²SCAN+rVV10": -6.02, "rev-vdW-DF2": -5.89, "r²SCAN+rVV10 with spin–orbit coupling": -6.02}, "above_the_valence_band_eV": {"HSE06": 1.83, "screened hybrid": 2.17, "r²SCAN+rVV10": 1.09, "rev-vdW-DF2": 1.06, "r²SCAN+rVV10 with spin–orbit coupling": 1.09}, "below_the_conduction_band_eV": {"HSE06": 0.69, "screened hybrid": 1.42, "r²SCAN+rVV10": 0.86, "rev-vdW-DF2": 0.42, "r²SCAN+rVV10 with spin–orbit coupling": 0.86}, "notes_on_the_results": {"caution": ["In HSE06 the charge -1 is never the lowest (negative U)."]}}, {"transition": "(-1/-2)", "from_the_vacuum_eV": {"HSE06": -5.63, "screened hybrid": -5.66, "r²SCAN+rVV10": -5.42, "rev-vdW-DF2": -5.36, "r²SCAN+rVV10 with spin–orbit coupling": -5.42}, "above_the_valence_band_eV": {"HSE06": 1.82, "screened hybrid": 2.37, "r²SCAN+rVV10": 1.7, "rev-vdW-DF2": 1.59, "r²SCAN+rVV10 with spin–orbit coupling": 1.7}, "below_the_conduction_band_eV": {"HSE06": 0.71, "screened hybrid": 1.22, "r²SCAN+rVV10": 0.26, "rev-vdW-DF2": -0.1, "r²SCAN+rVV10 with spin–orbit coupling": 0.26}, "notes_on_the_results": {"caution": ["In HSE06 the charge -1 is never the lowest (negative U)."]}}, {"transition": "(0/-2)", "from_the_vacuum_eV": {"HSE06": -5.62, "screened hybrid": -5.76, "r²SCAN+rVV10": -5.72, "rev-vdW-DF2": -5.62, "r²SCAN+rVV10 with spin–orbit coupling": -5.72}, "above_the_valence_band_eV": {"HSE06": 1.82, "screened hybrid": 2.27, "r²SCAN+rVV10": 1.4, "rev-vdW-DF2": 1.32, "r²SCAN+rVV10 with spin–orbit coupling": 1.39}, "below_the_conduction_band_eV": {"HSE06": 0.7, "screened hybrid": 1.32, "r²SCAN+rVV10": 0.56, "rev-vdW-DF2": 0.16, "r²SCAN+rVV10 with spin–orbit coupling": 0.56}}], "agreement_of_the_methods": "HSE06, r²SCAN+rVV10 and rev-vdW-DF2 agree on the sign of the formation energy from the elements, and span 0.26 eV, or 50% of the largest. HSE06, screened hybrid, r²SCAN+rVV10 and rev-vdW-DF2 agree on its charge at mid-gap. From the vacuum, the 4 functionals' (+2/+1) levels span 0.29 eV, or 11% of HSE06's gap. From the vacuum, the 4 functionals' (+1/0) levels span 0.09 eV, or 4% of HSE06's gap. From the vacuum, the 4 functionals' (0/-1) levels span 0.41 eV, or 16% of HSE06's gap. From the vacuum, the 4 functionals' (-1/-2) levels span 0.30 eV, or 12% of HSE06's gap. From the vacuum, the 4 functionals' (0/-2) levels span 0.14 eV, or 6% of HSE06's gap.", "states": [{"charge": 2, "method": "HSE06", "net_spin_μB": 0, "structure": "One S lies 1.37 Å from the sheet's middle plane, with 1 S at 2.05 Å, 1 Cd at 2.64 Å and 1 Sn at 2.73 Å. One S lies 0.20 Å inwards and 1.28 Å sideways from a site of S, with 2 Sn at 2.36 and 2.61 Å and 1 Cd at 2.85 Å. From it, that site's other neighbours are 1 Sn at 3.88 Å. One Cd lies 1.11 Å along the normal and 0.19 Å sideways from a site of Sn, with 1 O at 2.36 Å and 4 S at 2.48, 2.53, 2.64 and 2.85 Å. From it, that site's other neighbours are 2 S at 3.35 and 3.43 Å. One O lies 1.49 Å inwards and 1.05 Å sideways from a site of S, with 1 S at 1.70 Å, 1 Sn at 2.04 Å and 1 Cd at 2.36 Å. From it, that site's other neighbours are 1 Sn at 3.39 Å. A site of S is empty, and around it Sn–Sn is 4.19 Å, against 3.66 Å in the perfect sheet. The sheet bends by 0.3 Å across the cell. The Cd and the O are 2.35 Å apart.", "Bader_charges_e": ["S -0.40", "S -0.82", "Cd +1.05", "O -1.19"], "one_electron_levels_in_the_gap_eV": {"HSE06": ["0.28: filled, 89% on S, 8% on Sn", "0.33: filled, 89% on S, 5% on Sn"], "r²SCAN+rVV10 with spin–orbit coupling": ["0.23 (×2): filled", "0.33 (×2): filled"]}, "charge_correction_eV": 2.42, "nearest_atoms": ["S -0.11 -1.48 -1.24", "S 1.25 0.55 1.27", "Cd -0.99 -1.21 1.23", "O -2.13 0.47 0.05", "S -3.01 -0.20 -1.24", "Sn -3.24 2.19 0.13", "S -0.81 -3.40 -1.40", "Sn 0.69 2.34 -0.16", "S -3.15 -2.34 1.71", "S 0.97 -2.68 1.90", "Sn 2.28 -1.53 0.09", "Sn 4.46 2.03 -0.34", "S -1.26 3.01 -1.40", "S -4.89 0.98 1.55", "Sn -4.84 -1.22 0.13", "S 3.97 -0.19 -1.34", "S 2.58 -3.55 -1.33", "S 4.25 3.97 1.25", "S 6.03 0.96 1.32", "Sn 0.75 -4.58 0.28", "Sn -2.99 -4.34 0.20", "S 4.31 -2.24 1.51", "S 2.47 3.05 -1.63", "S 0.68 4.19 1.43", "S -2.95 4.15 1.55"], "next_states_found": [{"higher_by_eV": {"HSE06": 0.64}, "net_spin_μB": 2, "structure": "One Cd lies 0.10 Å along the normal from a site of Sn, with 1 O at 2.23 Å and 5 S at 2.60 (×4) and 2.68 Å. One O lies 0.66 Å inwards from a site of S, with 2 Sn at 2.05 Å and 1 Cd at 2.23 Å. The two sites are 2.56 Å apart. Of the host's atoms, these have drawn together: S–S from 3.66 to 2.11 Å. Of the host's atoms, these have drawn apart: S–Sn from 2.56 to 3.71 Å (×2). The sheet bends by 0.2 Å across the cell. The Cd and the O are 2.23 Å apart."}]}, {"charge": 1, "method": "HSE06", "net_spin_μB": 1, "structure": "One S lies 0.61 Å outwards and 0.99 Å sideways from a site of S, with 1 S at 1.96 Å and 1 Sn at 2.79 Å. From it, that site's other neighbours are 1 Sn at 4.03 Å. One S lies 0.61 Å outwards and 0.87 Å sideways from a site of S, with 1 S at 1.96 Å and 1 Sn at 2.75 Å. From it, that site's other neighbours are 1 Sn at 4.05 Å. One Cd lies 0.65 Å along the normal and 0.23 Å sideways from a site of Sn, with 1 O at 2.21 Å and 3 S at 2.52, 2.55 and 2.66 Å. One O lies 0.60 Å inwards and 0.30 Å sideways from a site of S, with 2 Sn at 2.03 and 2.13 Å and 1 Cd at 2.21 Å. The sheet bends by 0.2 Å across the cell. The Cd and the O are 2.21 Å apart.", "largest_moments_μB": ["S 0.46", "S 0.45"], "Bader_charges_e": ["S -0.20", "S -0.19", "Cd +1.05", "O -1.25"], "one_electron_levels_in_the_gap_eV": {"HSE06": ["0.04: up, filled, 91% on S, 6% on Sn", "0.04: down, filled, 89% on S, 5% on Sn", "0.08: down, filled, 92% on S, 8% on Sn", "1.75: down, empty, 93% on S"], "r²SCAN+rVV10 with spin–orbit coupling": ["0.06: filled", "0.11 (×2): filled", "0.93: empty"]}, "charge_correction_eV": 0.61, "nearest_atoms": ["S 0.85 -0.35 -2.08", "S -0.12 -2.04 -2.04", "Cd -0.94 -0.22 0.70", "O -0.77 1.98 0.88", "Sn 0.84 2.99 0.19", "Sn -2.57 2.71 0.00", "S -2.61 0.54 -1.23", "S 1.12 -1.53 1.32", "S -2.82 -1.57 1.77", "Sn 2.87 -0.58 -0.17", "Sn 1.13 -3.58 -0.14", "Sn -2.89 -3.66 0.44", "S -0.79 3.86 -1.50", "S 2.60 1.58 1.22", "S 3.07 -2.70 -1.57", "S -0.75 -4.53 1.35", "S -2.61 4.84 1.44", "S 0.97 4.99 1.54", "Sn -4.47 -0.40 0.18", "S -2.71 -5.57 -1.32", "S -4.41 -2.57 -1.24", "S -4.41 1.75 1.56", "S 2.70 3.79 -1.45", "S 4.60 0.61 -1.56", "S 0.98 -5.68 -1.52"], "next_states_found": [{"higher_by_eV": {"HSE06": 1.77}, "net_spin_μB": 1, "structure": "One S lies 0.02 Å beyond the sheet's outer plane of atoms, with 1 S at 2.05 Å, 1 Cd at 2.62 Å and 1 Sn at 2.79 Å. One S lies 0.32 Å inwards and 1.38 Å sideways from a site of S, with 2 Sn at 2.36 and 2.65 Å and 1 Cd at 2.73 Å. From it, that site's other neighbours are 1 Sn at 3.64 Å. One Cd lies 0.98 Å along the normal and 0.20 Å sideways from a site of Sn, with 1 O at 2.36 Å and 4 S at 2.48, 2.55, 2.62 and 2.73 Å. From it, that site's other neighbours are 2 S at 3.36 and 3.42 Å. One O lies 0.20 Å from the sheet's middle plane, with 1 S at 1.69 Å, 1 Sn at 2.04 Å and 1 Cd at 2.36 Å. A site of S is empty, and around it Sn–Sn is 3.94 Å, against 3.66 Å in the perfect sheet. A site of S is empty, and around it Sn–Sn is 4.28 Å, against 3.66 Å in the perfect sheet. The Cd and the O are 2.36 Å apart."}]}, {"charge": 0, "method": "HSE06", "net_spin_μB": 0, "structure": "One Cd lies 0.47 Å along the normal and 0.16 Å sideways from a site of Sn, with 1 O at 2.26 Å and 4 S at 2.59 (×2), 2.75 and 2.79 Å. From it, that site's other neighbours are 1 S at 3.00 Å. One O lies 0.60 Å inwards and 0.28 Å sideways from a site of S, with 2 Sn at 2.02 and 2.11 Å and 1 Cd at 2.26 Å. The two sites are 2.57 Å apart. Of the host's atoms, these have drawn together: S–S from 3.66 to 2.09 Å. Of the host's atoms, these have drawn apart: S–Sn from 2.56 to 3.68 Å and S–Sn from 2.56 to 3.75 Å. The sheet bends by 0.2 Å across the cell. The Cd and the O are 2.27 Å apart.", "Bader_charges_e": ["Cd +1.08", "O -1.25"], "one_electron_levels_in_the_gap_eV": {"HSE06": ["0.22: filled, 92% on S, 8% on Sn", "0.25: filled, 88% on S, 5% on Sn", "0.71: filled, 92% on S"], "r²SCAN+rVV10 with spin–orbit coupling": ["0.19 (×2): filled", "0.33 (×2): filled", "0.75 (×2): filled"]}, "nearest_atoms": ["Cd -0.02 -1.12 0.51", "O 0.02 1.12 0.86", "Sn 1.64 2.09 0.16", "Sn -1.76 1.84 -0.02", "S 1.59 -1.13 -1.76", "S -1.88 -0.25 -1.32", "S 0.59 -2.96 -1.78", "S -1.96 -2.39 1.66", "S 1.99 -2.44 1.48", "S 0.00 3.02 -1.52", "S 3.41 0.73 1.23", "S -1.80 3.98 1.43", "S 1.78 4.12 1.51", "S -3.61 0.89 1.54", "Sn -3.64 -1.24 0.13", "Sn 3.60 -1.45 -0.17", "Sn 1.91 -4.38 -0.11", "Sn -2.02 -4.47 0.34"], "next_states_found": [{"higher_by_eV": {"HSE06": 0.05}, "net_spin_μB": 0, "structure": "One S lies 0.58 Å beyond the sheet's outer plane of atoms, with 1 S at 2.04 Å and 1 Sn at 2.47 Å. One Cd lies 0.08 Å along the normal and 0.25 Å sideways from a site of Sn, with 1 O at 2.36 Å and 4 S at 2.60 (×3) and 2.73 Å. One O lies 0.68 Å inwards and 0.33 Å sideways from a site of S, with 2 Sn at 2.04 Å and 1 Cd at 2.36 Å. A site of S is empty, and around it Sn–Sn is 3.90 Å, against 3.66 Å in the perfect sheet. Of the host's atoms, these have drawn apart: S–Sn from 2.56 to 3.26 Å. The sheet bends by 0.2 Å across the cell. The Cd and the O are 2.35 Å apart."}, {"higher_by_eV": {"HSE06": 0.92}, "net_spin_μB": 2, "structure": "One Cd lies 0.12 Å along the normal and 0.16 Å sideways from a site of Sn, with 1 O at 2.28 Å and 5 S at 2.58 (×2), 2.61 (×2) and 2.89 Å. One O lies 0.64 Å inwards and 0.23 Å sideways from a site of S, with 2 Sn at 2.07 Å and 1 Cd at 2.28 Å. The two sites are 2.56 Å apart. The Cd and the O are 2.28 Å apart."}]}, {"charge": -1, "method": "HSE06", "net_spin_μB": 1, "structure": "One Cd lies 0.07 Å sideways from a site of Sn, with 1 O at 2.44 Å and 5 S at 2.60 (×4) and 2.78 Å. One O lies 0.63 Å inwards and 0.25 Å sideways from a site of S, with 2 Sn at 2.04 Å and 1 Cd at 2.44 Å. The two sites are 2.56 Å apart. The Cd and the O are 2.45 Å apart.", "largest_moments_μB": ["S 0.22", "S 0.22", "S 0.21", "S 0.21", "Cd 0.05"], "Bader_charges_e": ["Cd +1.02", "O -1.26"], "one_electron_levels_in_the_gap_eV": {"HSE06": ["0.21: up, filled, 91% on S, 5% on Cd", "0.24: up, filled, 89% on S, 5% on Sn", "0.34: down, filled, 87% on S, 5% on Cd", "1.09: down, empty, 89% on S, 7% on Cd"], "r²SCAN+rVV10 with spin–orbit coupling": ["0.29: filled", "0.35: filled", "0.43: filled", "0.72: empty"]}, "charge_correction_eV": 0.6, "nearest_atoms": ["Cd 0.00 -1.15 -0.12", "O 0.00 1.15 0.73", "Sn -1.69 1.93 -0.11", "Sn 1.69 1.93 -0.10", "S 1.83 -2.27 1.34", "S -1.84 -2.27 1.34", "S 1.90 -0.12 -1.58", "S -1.90 -0.12 -1.58", "S 0.00 -3.48 -1.63", "S 0.00 3.13 -1.64", "S -1.78 4.05 1.37", "S 1.78 4.05 1.37", "S 3.55 0.91 1.39", "S -3.55 0.91 1.39", "Sn 3.62 -1.20 -0.08", "Sn -3.62 -1.20 -0.08", "Sn 1.78 -4.36 -0.14", "Sn -1.78 -4.36 -0.14"]}, {"charge": -2, "method": "HSE06", "net_spin_μB": 0, "structure": "One Cd lies 0.07 Å sideways from a site of Sn, with 1 O at 2.41 Å and 5 S at 2.69 (×4) and 2.75 Å. One O lies 0.66 Å inwards and 0.25 Å sideways from a site of S, with 2 Sn at 2.05 Å and 1 Cd at 2.41 Å. The two sites are 2.57 Å apart. The Cd and the O are 2.40 Å apart.", "Bader_charges_e": ["Cd +1.06", "O -1.26"], "one_electron_levels_in_the_gap_eV": {"HSE06": ["0.07: filled, 92% on S, 7% on Sn", "0.11: filled, 93% on S, 7% on Sn", "0.17: filled, 92% on S, 8% on Sn", "0.47: filled, 87% on S, 5% on Cd", "0.68: filled, 90% on S, 6% on Cd"], "r²SCAN+rVV10 with spin–orbit coupling": ["0.02 (×2): filled", "0.10 (×8): filled", "0.18 (×2): filled", "0.58 (×2): filled", "0.78 (×2): filled"]}, "charge_correction_eV": 2.42, "nearest_atoms": ["Cd 0.00 -1.14 -0.09", "O 0.00 1.14 0.67", "Sn -1.70 1.89 -0.19", "Sn 1.70 1.89 -0.20", "S 1.91 -2.29 1.42", "S -1.91 -2.29 1.42", "S -1.96 -0.12 -1.63", "S 1.96 -0.12 -1.63", "S 0.00 -3.48 -1.54", "S 0.00 3.12 -1.71", "S -1.78 4.02 1.30", "S 1.78 4.02 1.30", "S -3.55 0.92 1.37", "S 3.55 0.92 1.37", "Sn 1.79 -4.32 -0.03", "Sn -1.79 -4.32 -0.03", "Sn 3.59 -1.21 -0.08", "Sn -3.59 -1.21 -0.07"]}], "lowest_neutral_shapes_of_the_search": [{"method": "r²SCAN+rVV10, roughly, in the small cell", "above_the_lowest_eV": 0.0, "net_spin_μB": 0, "structure": "One Cd lies 0.50 Å along the normal and 0.17 Å sideways from a site of Sn, with 1 O at 2.27 Å and 5 S at 2.59 (×2), 2.72, 2.81 and 2.96 Å. One O lies 0.60 Å inwards and 0.30 Å sideways from a site of S, with 2 Sn at 2.02 and 2.11 Å and 1 Cd at 2.27 Å. The two sites are 2.57 Å apart. Of the host's atoms, these have drawn together: S–S from 3.66 to 2.10 Å. Of the host's atoms, these have drawn apart: S–Sn from 2.57 to 3.66 Å and S–Sn from 2.57 to 3.68 Å. The Cd and the O are 2.27 Å apart."}, {"method": "r²SCAN+rVV10, roughly, in the small cell", "above_the_lowest_eV": 0.16, "net_spin_μB": 0, "structure": "One S lies 0.40 Å outwards and 1.17 Å sideways from a site of S, with 1 S at 2.10 Å, 1 Sn at 2.52 Å and 1 Cd at 2.80 Å. From it, that site's other neighbours are 1 Sn at 4.05 Å. One Cd lies 0.21 Å along the normal and 0.19 Å sideways from a site of Sn, with 1 O at 2.31 Å, 5 S at 2.63, 2.72 (×3) and 2.80 Å and 1 Sn at 3.35 Å. One O lies 0.57 Å inwards and 0.31 Å sideways from a site of S, with 2 Sn at 2.04 Å and 1 Cd at 2.31 Å. Of the host's atoms, these have drawn apart: S–Sn from 2.57 to 3.45 Å. The Cd and the O are 2.31 Å apart."}, {"method": "r²SCAN+rVV10, roughly, in the small cell", "above_the_lowest_eV": 0.45, "net_spin_μB": 0, "structure": "One Cd lies 0.07 Å along the normal and 0.07 Å sideways from a site of Sn, with 1 O at 2.30 Å and 5 S at 2.66, 2.70 (×3) and 2.71 Å. One O lies 0.64 Å inwards and 0.06 Å sideways from a site of S, with 2 Sn at 2.04 Å and 1 Cd at 2.30 Å. The two sites are 2.57 Å apart. Of the host's atoms, these have drawn together: S–S from 3.66 to 2.13 Å. Of the host's atoms, these have drawn apart: S–Sn from 2.57 to 3.67 Å and S–Sn from 2.57 to 3.70 Å. The Cd and the O are 2.30 Å apart."}, {"method": "r²SCAN+rVV10, roughly, in the small cell", "above_the_lowest_eV": 0.48, "net_spin_μB": 2, "structure": "One Cd lies 0.06 Å along the normal and 0.13 Å sideways from a site of Sn, with 1 O at 2.29 Å and 5 S at 2.59, 2.61 (×2), 2.63 and 2.75 Å. One O lies 0.66 Å inwards and 0.19 Å sideways from a site of S, with 2 Sn at 2.08 Å and 1 Cd at 2.29 Å. The two sites are 2.57 Å apart. The Cd and the O are 2.30 Å apart."}], "run_times": ["r²SCAN+rVV10 single point in our DFT code (36 atoms): 12 s on 4 vCPUs (AMD EPYC).", "r²SCAN+rVV10 rough relaxations of the search, up to eight in turn, in our DFT code, 18 runs (36 atoms): 51 to 885 s each on 4 vCPUs (AMD EPYC 9755).", "relaxations with a learned potential, and not DFT (36 atoms): 13 s on one shared H100.", "r²SCAN+rVV10 single point in our DFT code, 7 runs (108 atoms): 35 to 254 s each on 16 vCPUs (AMD EPYC, AMD EPYC 9755).", "r²SCAN+rVV10 relaxation in our DFT code, 9 runs (108 atoms): 225 to 631 s each on 16 vCPUs (AMD EPYC 9755).", "HSE06 single point in our DFT code (108 atoms): 15 s on one H200.", "HSE06 relaxation in our DFT code, 16 runs (108 atoms): 18 to 82 s each on one H100.", "HSE06 search for a lower electronic state in our DFT code, 6 runs (108 atoms): 38 to 65 s each on one H100.", "r²SCAN+rVV10 search for a lower electronic state in our DFT code, 6 runs (108 atoms): 239 to 412 s each on 16 vCPUs (AMD EPYC 9755).", "screened hybrid single point in our DFT code (108 atoms): 28 s on one H200.", "screened hybrid single point with a search for a lower electronic state in our DFT code, 5 runs (108 atoms): 44 to 113 s each on one H100.", "rev-vdW-DF2 single point in our DFT code (108 atoms): 37 s on 16 vCPUs (AMD EPYC).", "rev-vdW-DF2 relaxation with a search for a lower electronic state in our DFT code, 5 runs (108 atoms): 164 to 526 s each on 16 vCPUs (AMD EPYC 9755).", "r²SCAN+rVV10 spin–orbit single point in our DFT code (108 atoms): 14 s on one H200.", "r²SCAN+rVV10 spin–orbit single point with a search for a lower electronic state in our DFT code, 5 runs (108 atoms): 12 to 45 s each on one H100."]}